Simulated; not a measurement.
{"formula": "Cs5SiAs3", "space_group": "Pnma", "property": "effective masses", "method": {"name": "r²SCAN+rVV10 without spin–orbit coupling or phonons, as the bare bands' conductivity masses, averaged over each edge's carriers at 300 K", "program": "The DFT code and BoltzTraP2 26.3.1", "known_error": "We have no test on bands as narrow as its holes', whose masses depend strongly on the functional, and whose real carriers often hop as small polarons, while in our tests the electrons' masses of 12 semiconductors were 8% off HSE06's."}, "notes": ["A carrier's mass is the harmonic mean over directions.", "The distance to the next band is the least at one k-point, among the states within 0.1 eV of the edge.", "Coordinates of k are in the reciprocal axes of the conventional cell."], "caution": "The crystal's structure or ground state is in some doubt; see the notes after the results.", "structure": {"cell": {"a": 14.36, "b": 6.036, "c": 15.711}, "sites": [["Cs", "4c", 0.0502, 0.25, 0.1586], ["Cs", "4c", 0.0643, 0.25, 0.455], ["Cs", "4c", 0.1231, 0.25, 0.6883], ["Cs", "4c", 0.2788, 0.25, 0.2986], ["Cs", "4c", 0.3554, 0.25, 0.5513], ["Si", "4c", 0.261, 0.25, 0.9353], ["As", "4c", 0.103, 0.25, 0.915], ["As", "4c", 0.3084, 0.25, 0.0742], ["As", "4c", 0.3665, 0.25, 0.8248]], "relaxed_in": "r²SCAN+rVV10", "starting_structure": "a measured one from the Crystallography Open Database"}, "values": {"electron_mass_mₑ": 1.6, "electron_masses_by_direction_mₑ": {"along b": 1.1, "along a": 1.3, "along c": 5.5}, "electron_density_of_states_mass_mₑ": 2.3, "effective_density_of_conduction_states_at_300_K_per_cm3": 8.5e+19, "conduction_bottom_at": "near k = (0, 0.46, 0)", "distance_to_the_next_conduction_band_eV": 0.0, "hole_mass_mₑ": 3.1, "hole_masses_by_direction_mₑ": {"along b": 1.6, "along a": 5.0, "along c": 7.2}, "hole_density_of_states_mass_mₑ": 3.8, "effective_density_of_valence_states_at_300_K_per_cm3": 1.9e+20, "valence_top_at": "near k = (0, 0, 0.33)", "distance_to_the_next_valence_band_eV": 0.0}, "ground_state": {"method": "r²SCAN+rVV10", "program": "dft", "energy_above_hull_meV_per_atom": 0, "magnetic_order": "none"}, "notes_on_the_results": {"notes": ["The remaining notes are on the crystal's structure and ground state.", "At its size, the gap in r²SCAN+rVV10 is typically 20 to 40% too narrow, by our tests, and can be under half the real one."]}, "run_times": {"this_property": ["r²SCAN+rVV10 single point with band energies, 7 runs (36 atoms, 20 k-points): from 14 s (bands at 2 k-points) to 2.5 min (bands at 320 k-points) on 16 vCPUs (AMD EPYC), summing to 10 min.", "BoltzTraP2, band interpolation and Boltzmann transport (36 atoms, 10 bands, 406 irreducible k-points): 5 s on 4 vCPUs (AMD EPYC).", "Together these used 2.7 vCPU-hours."]}}